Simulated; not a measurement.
{"material": "amorphous In₈₂Ga₉Si₉ oxide", "family": "amorphous oxide semiconductors", "design": {"base": "In", "second": "Si", "second_percent": 9, "third": "Ga", "third_percent": 9, "fourth": null, "fourth_percent": 0}, "nominal_atomic_percent": {"Ga": 3.54, "In": 32.22, "O": 60.71, "Si": 3.54}, "method": "One cell of this glass, which learned potentials quenched from the melt and DFT then relaxed. One cell's values scatter about the glass's. Springs kept the hot anions from pairing. So fast a quench leaves more disorder than a real glass has, and the composition may really crystallise or unmix. VASP then calculated the cells in r²SCAN+rVV10 at one k-point, without spin. A cell counts as relaxed if no force is over 0.15 eV/Å. A learned potential proposes how the ions follow a strain or a field, and directions in which it slides are pinned. That can leave one cell's modulus a fifth too high. The moduli are Voigt's averages, an upper bound. Neighbours are counted within 1.32 times the cation's usual distance to its three nearest anions, and their means are over the cations. The mean bond length averages each kind of bond's median. The formation energy is from the elements' crystals and molecules, whose runs had their own cutoff and k-meshes, with no correction. The electrons' responses are plain r²SCAN's. ε∞ is from our DFT code, by perturbation theory on a 3×3×3 mesh, with the cells as VASP had relaxed them. The ions' part of κ is VASP's, with Born charges from a finite field at one k-point. The spectrum is VASP's, of independent electrons on a 3×3×3 mesh, with the empty bands raised by HSE06's shift. Tauc's line is fitted where α is 30,000 to 200,000 per cm, and no gap is given where it ends well below the cells' lowest transitions. The index is at 633 nm, from our DFT code's ε∞, with that spectrum's dispersion.", "check_against_measurements": {"summary": "Against measurements on dense films and bulk glasses of oxides and oxynitrides, this method's mean error, and its root-mean-square error in a change, were: density 1% low and 5% (45 cases); Young's modulus 18% low and 21% (29 cases); index 1% high and 3% (34 cases); dielectric constant κ 3% low and 37% (76 cases); Tauc gap 13% low and 23% (31 cases, and 1 with no value). Over amorphous materials of all sorts, they were 1% high and 2% for 50 bond lengths, and 1% high and 13% for 53 coordination numbers. No formation energy or thermal conductivity was compared. Those cases had ε∞ from VASP's finite field at one k-point, so the index and κ with our DFT code's ε∞ haven't been compared with measurements.", "properties": {"density": {"bar": "met", "least_change_taken_as_resolved": "12%"}, "Young's modulus": {"bar": "missed, with an error in a change of 21% (23% among films), against a bar of 11% and 64% for predicting no change", "least_change_taken_as_resolved": "26%"}, "refractive index": {"bar": "missed, with an error in a change of 4.1% among films, against a bar of 3.5% and 19% for predicting no change", "least_change_taken_as_resolved": "7%"}, "dielectric constant κ": {"bar": "missed, with an error in a change of 37% (45% among films), against a bar of 15% and 90% for predicting no change", "least_change_taken_as_resolved": "57%"}, "mean bond length": {"bar": "missed, with an error in a change of 2.7% among films, against a bar of 2% and 22% for predicting no change", "least_change_taken_as_resolved": "4%"}, "mean coordination number": {"bar": "missed, with an error in a change of 13% (15% among films), against a bar of 10% and 69% for predicting no change", "least_change_taken_as_resolved": "17%"}}}, "atoms_in_the_cell": {"Ga": 4, "In": 32, "O": 60, "Si": 3}, "density_g_per_cm3": 6.464, "youngs_modulus_gpa": 98.801, "mean_coordination": 5.462, "mean_bond_length_angstrom": 2.114, "formation_energy_ev_per_atom": -1.914, "static_dielectric_constant": 16.868, "refractive_index": 2.126, "bulk_modulus_gpa": 109.122, "shear_modulus_gpa": 36.618, "electronic_dielectric_constant": 4.257, "hse06_gap_between_levels_at_gamma_ev": 2.151, "failures": [], "structure_from_the_learned_potential": {"cubic_cell_side_angstrom": 10.892, "positions_angstrom": {"Ga": [[7.319, 0.023, 5.374], [0.895, 7.792, 2.442], [10.74, 0.835, 6.73], [1.135, 2.453, 4.058]], "In": [[5.742, 5.991, 9.403], [8.468, 1.267, 0.99], [3.645, 4.232, 4.554], [6.216, 5.044, 1.483], [7.696, 9.375, 2.589], [8.378, 3.617, 9.826], [0.316, 7.429, 8.017], [8.824, 2.838, 4.506], [4.902, 9.065, 4.308], [5.665, 9.274, 8.12], [1.09, 3.98, 7.178], [3.478, 6.422, 7.041], [10.46, 10.771, 3.48], [3.551, 1.146, 6.019], [0.346, 2.289, 9.713], [0.266, 3.898, 1.778], [5.308, 8.722, 0.546], [8.558, 7.525, 10.077], [6.481, 6.084, 4.505], [0.418, 6.068, 4.804], [1.975, 9.091, 5.659], [8.531, 5.412, 6.93], [2.594, 10.309, 8.677], [5.694, 1.637, 2.969], [3.283, 2.789, 1.165], [6.173, 3.282, 6.449], [3.46, 6.654, 2.166], [2.592, 10.461, 2.482], [8.847, 8.584, 6.198], [5.644, 0.82, 10.405], [0.804, 5.629, 10.347], [10.801, 9.724, 10.857]], "O": [[8.513, 7.724, 1.321], [1.576, 5.79, 8.38], [1.104, 1.16, 2.716], [10.439, 1.406, 4.95], [4.838, 5.532, 3.239], [7.393, 5.419, 10.597], [6.399, 7.949, 3.385], [1.491, 0.022, 6.719], [10.646, 3.793, 3.777], [0.989, 9.334, 3.766], [2.121, 8.452, 7.825], [4.156, 2.269, 10.129], [5.199, 3.322, 1.802], [7.59, 4.295, 5.244], [4.411, 9.987, 9.965], [4.868, 2.43, 4.768], [1.604, 3.607, 0.184], [4.038, 0.907, 1.728], [7.844, 5.524, 2.725], [4.918, 6.535, 0.569], [9.13, 1.325, 9.523], [9.324, 10.568, 7.335], [7.029, 2.356, 10.86], [6.828, 9.415, 6.335], [2.156, 2.655, 5.552], [9.024, 7.223, 8.017], [3.345, 10.541, 4.503], [10.747, 7.627, 10.098], [10.011, 2.588, 0.645], [10.283, 4.337, 9.346], [5.006, 7.291, 8.02], [1.962, 6.898, 3.673], [1.103, 0.253, 9.871], [4.614, 2.424, 7.526], [6.935, 0.051, 8.764], [7.235, 4.304, 8.108], [6.207, 10.701, 3.89], [2.243, 2.846, 8.514], [3.987, 8.756, 2.235], [1.353, 9.172, 1.266], [9.919, 5.45, 1.059], [2.213, 5.269, 5.814], [4.156, 10.539, 7.324], [4.188, 4.69, 8.888], [9.463, 10.418, 1.665], [7.846, 1.886, 2.918], [8.076, 6.848, 5.511], [9.028, 9.656, 9.777], [0.045, 7.937, 5.986], [10.162, 6.998, 3.163], [7.604, 1.699, 5.934], [3.722, 7.935, 5.529], [10.684, 2.367, 7.628], [2.32, 3.621, 2.94], [5.053, 5.132, 5.932], [8.752, 9.936, 4.455], [6.582, 8.099, 9.845], [10.394, 4.967, 6.257], [6.617, 10.432, 1.043], [1.627, 6.359, 1.208]], "Si": [[9.076, 6.379, 2.08], [8.565, 10.887, 8.805], [3.818, 3.123, 8.776]]}}, "structure_relaxed_by_dft": {"cubic_cell_side_angstrom": 10.869, "positions_angstrom": {"Ga": [[7.318, 0.034, 5.372], [0.895, 7.785, 2.431], [10.713, 0.833, 6.715], [1.136, 2.454, 4.054]], "In": [[5.738, 5.966, 9.374], [8.439, 1.255, 0.986], [3.638, 4.229, 4.548], [6.205, 5.02, 1.478], [7.692, 9.352, 2.588], [8.359, 3.617, 9.805], [0.317, 7.424, 8.003], [8.813, 2.858, 4.504], [4.91, 9.046, 4.318], [5.652, 9.248, 8.104], [1.077, 3.972, 7.159], [3.463, 6.41, 7.034], [10.442, 10.767, 3.462], [3.544, 1.139, 6.004], [0.346, 2.283, 9.695], [0.266, 3.897, 1.772], [5.293, 8.695, 0.55], [8.534, 7.505, 10.056], [6.464, 6.074, 4.497], [0.405, 6.046, 4.782], [1.972, 9.064, 5.635], [8.504, 5.404, 6.924], [2.597, 10.282, 8.663], [5.69, 1.628, 2.965], [3.266, 2.773, 1.173], [6.148, 3.274, 6.442], [3.452, 6.627, 2.159], [2.599, 10.43, 2.472], [8.831, 8.564, 6.182], [5.622, 0.822, 10.397], [0.805, 5.619, 10.319], [10.776, 9.701, 10.826]], "O": [[8.48, 7.708, 1.319], [1.574, 5.777, 8.353], [1.121, 1.166, 2.695], [10.421, 1.418, 4.932], [4.836, 5.512, 3.23], [7.392, 5.417, 10.583], [6.392, 7.926, 3.365], [1.487, 0.01, 6.706], [10.63, 3.813, 3.773], [0.984, 9.325, 3.75], [2.131, 8.423, 7.817], [4.135, 2.261, 10.119], [5.18, 3.306, 1.806], [7.554, 4.29, 5.238], [4.394, 9.96, 9.949], [4.861, 2.422, 4.763], [1.605, 3.604, 0.178], [4.042, 0.893, 1.712], [7.833, 5.495, 2.727], [4.898, 6.499, 0.556], [9.106, 1.332, 9.503], [9.294, 10.542, 7.316], [7.006, 2.366, 10.836], [6.808, 9.388, 6.316], [2.154, 2.649, 5.556], [8.999, 7.216, 7.997], [3.347, 10.52, 4.488], [10.722, 7.614, 10.081], [10.0, 2.563, 0.662], [10.257, 4.34, 9.314], [5.032, 7.26, 7.972], [1.962, 6.886, 3.669], [1.088, 0.25, 9.83], [4.601, 2.409, 7.523], [6.904, 0.064, 8.741], [7.19, 4.313, 8.109], [6.208, 10.679, 3.883], [2.224, 2.829, 8.496], [3.984, 8.727, 2.235], [1.37, 9.155, 1.24], [9.896, 5.44, 1.045], [2.195, 5.26, 5.796], [4.153, 10.51, 7.3], [4.166, 4.682, 8.878], [9.455, 10.386, 1.655], [7.843, 1.891, 2.918], [8.071, 6.834, 5.485], [8.995, 9.639, 9.76], [0.048, 7.916, 5.969], [10.138, 6.99, 3.15], [7.599, 1.712, 5.94], [3.72, 7.91, 5.519], [10.645, 2.368, 7.615], [2.319, 3.624, 2.934], [5.032, 5.121, 5.934], [8.751, 9.921, 4.452], [6.561, 8.089, 9.833], [10.346, 4.932, 6.228], [6.616, 10.424, 1.045], [1.62, 6.338, 1.205]], "Si": [[9.051, 6.362, 2.074], [8.534, 0.002, 8.786], [3.798, 3.113, 8.765]]}}, "run_times": ["r²SCAN response to a field in our DFT code, 4 runs (97 to 102 atoms): 26 to 32 s each on one H100."]}